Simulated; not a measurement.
{"formula": "SrLa4", "space_group": "I4/mmm", "property": "magnetic moments under pressure", "method": {"name": "r²SCAN, from cells of slightly less and more volume with the shape and atoms relaxed, at 0 K", "program": "dft", "known_error": "In our tests of r²SCAN on three strongly magnetic metals, the net moment's fall with pressure was within 12% of the measured one in two of them, but three times too small in YFe₂, and in 29 crystals whose d ln m/d ln V was 1 or more, another meta-GGA found no magnetic order in half, and typically differed by a factor of two in the rest."}, "notes": ["The remaining notes are on the crystal's structure and ground state.", "r²SCAN can give a metal moments that are too large, or that the real one lacks, and can choose the wrong order."], "caution": "The crystal's structure or ground state is in some doubt; see the notes after the results.", "structure": {"cell": {"a": 3.862, "c": 28.096}, "sites": [["Sr", "2a", 0, 0, 0], ["La", "4e", 0, 0, 0.2026], ["La", "4e", 0, 0, 0.3887]], "relaxed_in": "r²SCAN", "starting_structure": "a guess, made by putting other elements into another crystal's structure, and relaxing or resizing it with learned potentials"}, "values": {"log_moment_slope_with_log_volume": 1.25, "hydrostatic_bulk_modulus_GPa": 20.5}, "ground_state": {"method": "r²SCAN", "program": "dft", "energy_above_hull_meV_per_atom": 29, "magnetic_order": "antiferromagnetic"}, "notes_on_the_results": {"notes": ["With 2% less and more volume (steps of 0.02 in ln V), and the shape and atoms relaxed, in the same magnetic order, the pressure changes by +0.42 and −0.40 GPa, which is a bulk modulus of 20.5 GPa. Each 1% of volume changes a by 0.35% and c by 0.29%.", "The integral of the spin density's size, which is 0.67 μB per atom, changes by −2.61% when squeezed and by +2.40% when stretched, so d ln m/d ln V is 1.25.", "The remaining notes are on the crystal's structure and ground state.", "In its magnetic order, a distortion strains the crystal by up to 0.6% and shifts atoms by up to 0.01 Å, which is averaged out in the structure that is given."]}, "run_times": {"this_property": ["r²SCAN relaxation in a fixed cell, 9 runs (10 atoms, 225 k-points, spin-polarised): from 46 s to 2.1 min (both of those: 2 steps) on 16 vCPUs, summing to 12 min."]}}